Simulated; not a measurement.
{"formula": "Cr3RhN", "space_group": "Pm-3m", "property": "surface energy and work function", "of": {"face": "(1 1 1)", "terminations": ["Cr3Rh, with N at 1.14 Å beneath it as cut", "N, with Cr3Rh at 1.14 Å beneath it as cut"]}, "method": {"name": "r²SCAN on a slab", "program": "dft", "known_error": "In our r²SCAN tests on four faces of Fe and Ni, work functions were 0.25 to 1.0 eV too low, and Fe's mean surface energy matched measurement; other magnets' are untested."}, "notes": ["The slab was started in the crystal's magnetic order, and no other was tried at the face.", "The surface stress is rough: in our test on one face of a metal, it went from 0.8 to 1.9 N/m with the mesh and the thickness.", "The moments are sizes, for each element's outermost atoms, however deep those lie. Each is within a sphere whose radius is about 0.4 of its atom's shortest bond, so a change in that bond at the face changes the value by that alone.", "The cut breaks 22.7 Cr–Cr (2.74 to 2.81 Å), 22.7 Cr–Rh (2.74 to 2.81 Å) and 11.3 Cr–N (1.96 Å) bonds per nm², for the two new faces together.", "The slab's two sides differ, so its energy and stress are their means, and any pair of numbers is in the order of the terminations.", "The slab is bare and stoichiometric. A learned potential (PET-OMat) chose its cut and starting positions, from which r²SCAN relaxed it, with its middle held. A reconstruction may have been missed, and no other thickness was tried.", "The remaining notes are on the crystal's structure and ground state.", "A non-collinear magnetic order, of which none was calculated, may be lower.", "r²SCAN can give a metal moments that are too large, or that the real one lacks, and can choose the wrong order.", "r²SCAN puts the magnetic metals Cr, Fe and Co too low in energy beside many of their compounds, so this crystal's energy above the hull may be too high."], "caution": "The crystal's structure or ground state is in some doubt; see the notes after the results.", "structure": {"cell": {"a": 3.927}, "sites": [["Cr", "3c", 0, 0.5, 0.5], ["Rh", "1a", 0, 0, 0], ["N", "1b", 0.5, 0.5, 0.5]], "relaxed_in": "r²SCAN", "starting_structure": "a calculated one from the Materials Project", "slab": {"atoms": 30, "thickness_A": 13.7, "surface_cell": {"a": 5.48, "b": 5.48, "gamma": 61.7}}}, "values": {"mean_surface_energy_J_per_m2": 2.2, "work_function_eV": [4.72, 5.1], "mean_tensile_surface_stress_averaged_over_directions_N_per_m": 1.3, "outer_atoms_move_out_from_slab_middle_A": [{"Cr": -0.01, "Rh": -0.12}, {"N": -0.18}], "moment_within_spheres_of_topmost_atoms_μB": [{"Cr": 2.77}, {"Cr": {"least": 2.01, "greatest": 2.69}}], "their_moment_within_spheres_in_the_crystal_μB": [{"Cr": 2.32}, {"Cr": 2.32}]}, "ground_state": {"method": "r²SCAN", "program": "dft", "energy_above_hull_meV_per_atom": 69, "magnetic_order": "antiferromagnetic"}, "notes_on_the_results": {"notes": ["Another cut of this face gives 2.21 J/m².", "The remaining notes are on the crystal's structure and ground state.", "In its magnetic order, a distortion strains the crystal by up to 2.6%, which is averaged out in the structure that is given."]}, "run_times": {"this_property": ["The learned potential PET-OMat, first guess at the structure, which DFT may not use (10 atoms): 8 s on 4 vCPUs (AMD EPYC).", "The learned potential PET-OMat, screening and relaxations of candidate slabs, 3 runs (at most 96 atoms): from 51 s (1 face) to 4.1 min (7 faces) on 16 vCPUs (AMD EPYC), summing to 5.9 min.", "r²SCAN relaxation in a fixed cell, 5 runs (spin-polarised, cell with vacuum): from 63 s (30 atoms, 49 k-points, 6 steps) to 9.3 min (60 atoms, 28 k-points, 9 steps) on 16 vCPUs (AMD EPYC), summing to 17 min.", "r²SCAN single point, 9 runs (spin-polarised): from 28 s (10 atoms, 1,500 k-points) to 5.7 min (60 atoms, 60 k-points, cell with vacuum) on 16 vCPUs (AMD EPYC), summing to 20 min.", "Together these used 11 vCPU-hours.", "These runs were for 5 cuts of its faces together."]}}